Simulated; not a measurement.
{"formula": "TbPO4", "space_group": "I4_1/amd", "property": "point defect", "of": {"defect": "Mg on Tb's site"}, "method": {"name": "HSE06 supercell at one k-point, with the atoms held where r²SCAN left them after a search in PBEsol, and corrected for its size", "program": "VASP 6.6.1, with our DFT code for the band gap and the permittivities, and pydefect 0.10.1 for the correction", "known_error": "Only two deep acceptors' levels were checked, which were 0.06 and 0.13 eV deeper than measured; it binds localised holes less deeply than our study in r²SCAN, by up to 2 eV in the widest gaps."}, "notes": ["Charges from +1 to −1 were calculated, in a supercell of 72 atoms whose images lie 9.8 Å apart. There, at one mean-value k-point, away from Γ, VASP relaxed eight defect structures with PBEsol, and then, with r²SCAN, the best at each charge that the defect held. A relaxation stops, often at its first step in the second functional, once it is predicted to gain under 4 meV more in the first or 8 meV in the second, and that gain is counted. One that runs out of steps may have up to 50 meV left. The size correction (after Kumagai and Oba) uses a static permittivity of 8.1 to 9.1 by axis.", "A real Tb ion may take a hole itself, and turn tetravalent, so a state or level that has holes on other atoms may not be real.", "Only the nearest neighbours are listed, so longer bonds may be left out.", "The remaining notes are on the crystal's structure and ground state.", "Tb is calculated as trivalent, with its 4f electrons held in the core, so their moment and levels are left out. Its PAW file is pslibrary's, regenerated with an added f projector that was set by agreement with VASP.", "Tb's filled 4f level can really lie above the anions' bands, and narrow the gap greatly.", "The gap in r²SCAN is usually too narrow, unless a real 4f level lies inside it."], "caution": "Some of these results are doubtful; see the notes after them.", "structure": {"origin_choice": 2, "cell": {"a": 6.925, "c": 6.044}, "sites": [["Tb", "4a", 0, 0.75, 0.125], ["P", "4b", 0, 0.25, 0.375], ["O", "16h", 0, 0.0757, 0.2164]], "relaxed_in": "r²SCAN", "starting_structure": "a measured one from the Crystallography Open Database"}, "values": {"host_band_gap_eV": 7.88, "stable_charges": [0, -1], "further_charges_may_be_stable": true, "transition_levels": [{"charges": "0/-1", "above_valence_band_eV": 0.64, "below_conduction_band_eV": 7.24}]}, "ground_state": {"method": "r²SCAN", "program": "our DFT code", "energy_above_hull_meV_per_atom": 0, "magnetic_order_without_4f_moments": "none"}, "notes_on_the_results": {"notes": ["VASP then ran HSE06 on two of the defect's structures and on the perfect cell, with the atoms held. Those are the states that were stable in r²SCAN or might become so, and the hybrid hasn't tested any other charge. The valence-band top is the perfect cell's highest level, moved by r²SCAN's step from its k-point to the true top, and the gap of 7.9 eV is HSE06's by our DFT code. The 4f electrons of Tb are held in the core, so any band edge, level or trapping that they would bring is left out.", "As the Fermi level rises through the gap, the defect's charge goes from 0 to −1. (0/−1) lies 0.64 eV above the valence-band top and 7.24 eV below the conduction-band bottom. No positive state was found to be stable in the gap (but no starting structure put a second hole into the first one's distortion).", "Counting from the valence-band top, the study from r²SCAN's energies, in the same gap, has (0/−1) at 1.36 eV. That study's energy at a charge of 0 isn't plain r²SCAN's, whose self-interaction tends to spread a carrier. The trapped hole's energy is taken from its orbital, as calculated in the same structure without that carrier.", "At a charge of −1, it has 8 O at 2.26 to 2.40 Å, where Tb had 8 O at 2.32 to 2.39 Å. At a charge of 0, with one unpaired electron and 82% of the atoms' spin on two O, it has 8 O at 2.17 to 2.61 Å, where Tb had 8 O at 2.32 to 2.39 Å, and lies 0.3 Å off the site.", "With self-interaction taken out, the study in r²SCAN traps a hole 1.36 eV from the valence-band top, at a charge of 0. Methods can differ by half an eV or more on such a carrier, even on one structure.", "HSE06 often makes so wide a gap too narrow, by a few tenths of an eV or, in the widest, by over 2 eV, so levels may lie further from one edge or both than is given, and one just inside the true gap may be missed.", "The remaining notes are on the crystal's structure and ground state.", "Only estimates put some other structures of this formula higher, so one may still be lower. They rest partly on a stored DFT result in VASP's r²SCAN, shifted by a fit to the scale of our DFT code's r²SCAN, and partly on a structure that a learned potential relaxed, and DFT didn't."]}, "run_times": {"this_property": ["Our DFT code, r²SCAN single point (12 atoms, 4×4×4 k-mesh): 8 s on 4 vCPUs (Intel Xeon).", "Our DFT code, HSE06 single point with band energies (12 atoms, 32 k-points, bands at 2 k-points): 18 s on 16 vCPUs (Intel Xeon).", "Our DFT code, r²SCAN single point with band energies (12 atoms, 5×5×5 k-mesh, bands at 4 k-points): 9 s on 4 vCPUs (Intel Xeon).", "Our DFT code, r²SCAN DFPT Γ-point phonons, permittivity and Born charges with their ground state (12 atoms, 4×4×4 k-mesh): 43 s on 16 vCPUs (AMD EPYC).", "pydefect, finite-size charge corrections, 15 runs: 2 to 3 s each on 4 vCPUs (AMD EPYC), summing to 31 s.", "Its runs, timed or not, include those on the perfect crystal, and the semilocal search for the defect's structures."]}}